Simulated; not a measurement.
{"formula": "BaCu2Se2", "space_group": "Pnma", "property": "vacancy", "of": {"defect": "Ba vacancy", "charge": 0}, "method": {"name": "r²SCAN supercell, relaxed in a fixed cell", "program": "dft", "known_error": "In 25 pure metals the vacancy's energy was 0.3 eV from the measured one on average and up to 1.1 eV off, and five vacancies other than O's in compounds with a gap were 0.2 to 1.1 eV too low; no alloy or metallic compound was checked, and of magnetic compounds only two oxides, whose O vacancies were 0.3 and 0.9 eV too high."}, "notes": ["It is in a supercell of 60 atoms that repeats every 10.5 Å.", "In the compound the chemical potential of Ba is at most its element's, and wherever it is lower, the vacancy costs less by as much.", "This functional tends to spread holes that may really be localised, with a distortion and a deep level, and no starting structure was made to localise a single one.", "Only the neutral defect was calculated, though in a crystal with a gap a charged one may cost less.", "The remaining notes are on the crystal's structure and ground state.", "r²SCAN puts Cu's and Ag's filled d levels too high, so such a compound's gap is typically 0.6 to 1.1 eV too narrow, and can close."], "caution": "Some of these results are doubtful; see the notes after them.", "structure": {"cell": {"a": 9.576, "b": 4.198, "c": 10.783}, "sites": [["Ba", "4c", 0.2414, 0.25, 0.1772], ["Cu", "4c", 0.0555, 0.25, 0.8885], ["Cu", "4c", 0.0783, 0.25, 0.4572], ["Se", "4c", 0.341, 0.25, 0.4608], ["Se", "4c", 0.4788, 0.25, 0.8309]], "relaxed_in": "r²SCAN", "starting_structure": "a measured one from the Crystallography Open Database"}, "values": {"formation_energy_with_its_atom_put_in_its_element_eV": 4.21, "the_same_with_no_atom_moved_eV": 4.45, "element_as": "bcc Ba (space group Im-3m)", "change_of_net_moment_muB": 0.0}, "ground_state": {"method": "r²SCAN", "program": "dft", "energy_above_hull_meV_per_atom": 1, "magnetic_order": "none"}, "notes_on_the_results": {"notes": ["Relaxing moves the nearest atoms: 7 Se by between 0.08 Å inwards and 0.06 Å outwards; 9 Cu by 0.04 to 0.78 Å inwards.", "The crystal's gap in r²SCAN is 0.99 eV, and the vacancy leaves 2.0 holes in the valence band or near it. Electrons or holes crowd the band of so small a cell, and an estimate of that, 0.32 eV, has been taken off the energy. Even so, the vacancy's energy can lie 0.5 eV from a lone one's.", "A learned potential (PET-OMat) gave DFT its first guess, and found no other low minimum by pushing the atoms around this vacancy. From the undistorted crystal, DFT reached the same energy. Four further starting structures for DFT had a new bond between two of the vacancy's anions. Those gave no clearly lower form.", "The remaining notes are on the crystal's structure and ground state.", "An estimate puts this formula's other structure higher. It rests on a stored DFT result in the DFT code's r²SCAN+D3, shifted by a fit to the scale of the DFT code's r²SCAN. Only the shift depends on a structure that a learned potential relaxed."]}, "run_times": {"this_property": ["The learned potential PET-OMat, relaxations of a supercell with a vacancy (59 atoms, 1 defect position): 25 s on 16 vCPUs (AMD EPYC).", "r²SCAN relaxation in a fixed cell, 7 runs (8 k-points): from 75 s (59 atoms, 9 steps) to 2.9 min (59 atoms, 7 steps) on 16 vCPUs, summing to 13 min.", "r²SCAN single point, 14 runs (59 atoms): from 28 s (8 k-points) to 3.2 min (8 k-points, spin-polarised) on 16 vCPUs, summing to 18 min.", "r²SCAN single point, 2 runs (20 atoms): 13 s (24 k-points) and 45 s (108 k-points) on 4 vCPUs (AMD EPYC).", "Together these used 8.5 vCPU-hours.", "Its runs, timed or not, include those on the perfect crystal, but not any shared ones behind its element's energy."]}}